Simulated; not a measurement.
{"step": "CH2C(O)O* → CH2CO* + O*", "face": "Pt(111)", "about": "Part of a network of reactions for the thermal atomic layer deposition of Pt on itself. The slab was cut from the crystal at rev-vdW-DF2's lattice (a = 3.954 Å), and is 6.8 Å thick, with its lowest 50% of atoms held. In rev-vdW-DF2's tests of this slab with Cl, CO and an adatom, a finer k-mesh than the energies' moved an energy of adsorption by up to 0.02 eV (1.5%), a wider cell (where the site was the same) by 0.03 eV (1.7%), and more held layers by 0.04 eV (2.7%), where the percentages are of those energies' mean size.", "method": "Plane-wave PAW DFT in our DFT code. rev-vdW-DF2 made the structures and vibrations, from starts that learned potentials proposed, and r²SCAN+rVV10, optB88-vdW and RPBE are single points on those structures. optB88-vdW is close kin to rev-vdW-DF2, so their agreement shows little, and RPBE has no dispersion, so it binds large fragments too weakly. A star marks what is adsorbed. Each fragment is alone in its cell on a clean face, where a film that grows is crowded and rough. Energies are electronic, with no zero-point energy unless they say so. The slab is Pt76, with its lowest 38 atoms held, in a cell of 1.29 nm² by 22.5 Å, with a dipole correction. Its k-mesh is 2×2 shifted for structures and 3×3 shifted for energies, which are extrapolated from a Gaussian smearing of 0.2 eV. Each energy had a search for lower electronic states. rev-vdW-DF2's also tested for a magnet, and the other methods have spin only where it found one. Wavenumbers are with the slab held still, so by the reduced mass the stretch of a bond to one of its atoms is too low, by up to about half where that atom is much the lighter. Reactants and products are each at their lowest found, and apart, from runs that aren't among those timed here. Atoms count as bonded within 1.22 times the sum of their covalent radii plus 0.1 Å, and hollows of different stacking aren't told apart.", "search": "The learned potential PET-MAD began 18 scans and 40 guesses with the bonds half made, and refined the lowest, which it also tried at 24 other places. Another learned potential climbed from 32 copies of the lowest tops. DFT tried 2 of the lowest paths, and a lower one may exist. Moves between sites and conformers are taken to be faster than the step. One calculator jumped between all these structures, which is the likely cause of any warning on its trajectory's energy.", "known_errors": ["Against 15 barriers of small molecules on Ru, Rh, Ir and NiAl, derived from measurements (three are those of functionals that match molecular beams, one of them RPBE), the mean absolute error was 0.41 eV (46% of the mean size) in rev-vdW-DF2, 0.50 (55%) in r²SCAN+rVV10, 0.35 (39%) in optB88-vdW and 0.16 (18%) in RPBE. On average rev-vdW-DF2 put the 7 from the gas 0.56 eV (77%) too low, the 5 splittings on the surface 0.29 eV (31%) too low and the 3 recombinations 0.28 eV (22%) too high. In rev-vdW-DF2, 29 differences between them of over 0.2 eV (0.87 on average) were 58% off, and 86% had the right sign. So rev-vdW-DF2 missed our pass mark (0.2 eV and 25%, with differences under 50% off and 85% right in sign). RPBE met it. Trends between faces are barely tested. No measured case had a halogen, a precursor or a large ligand, or was on Mo or a silicide.", "A random 162 steps were searched again on PET-MAD alone, about three times as hard and from another seed. In rev-vdW-DF2 its top was over 0.1 eV lower (about 14% of a typical barrier) in 24, and that much higher in 11. Only 10 of the lower ones were converged saddles that lead to the products, and those were at most 0.5 eV lower.", "As a test of the program alone, VASP made r²SCAN+rVV10 single points on the same structures for 1099 steps of smaller fragments without spin. Its barriers differed from our DFT code's by a mean 0.004 eV (0.6% of their mean size), and by at most 0.03."], "outcome": "The top is a saddle that was converged on DFT's forces, with a negative curvature along its mode. DFT relaxations from its two sides gave the structures before and after it. Those could stop at 0.05 eV/Å, so either may be a shelf and no true minimum.", "top_above_the_reactants_eV": {"rev-vdW-DF2": 0.94, "r²SCAN+rVV10": 1.07, "optB88-vdW": 0.96, "RPBE": 0.96, "range": "0.13 eV, 13% of their mean size (0.13 eV without RPBE)"}, "reaction_energy_eV": {"rev-vdW-DF2": 0.04, "r²SCAN+rVV10": 0.09, "optB88-vdW": 0.04, "RPBE": -0.04, "range": "0.13 eV, of values near zero (0.05 eV without RPBE)", "signs": "differ, but only by RPBE's"}, "rates": {"about": "By transition-state theory, at kT/h over the highest in free energy of the top and the two sides, with no tunnelling, diffusion or count of equivalent paths. Where two fragments meet, a constant is per site, and is to be multiplied by both coverages. The adsorbate's atoms vibrate harmonically on a rigid slab, with imaginary modes and those under 50 cm⁻¹ raised to that, which understates the entropy of what is loosely bound.", "°C": [200, 300, 400], "forward": {"rev-vdW-DF2_zero_point_change_to_the_top_eV": -0.07, "rev-vdW-DF2_prefactor_over_the_top_at_300_°C_per_s": "1.2e+13", "log10_rate_constant_per_s": {"rev-vdW-DF2": [3.7, 5.4, 6.6], "r²SCAN+rVV10": [2.4, 4.4, 5.7], "optB88-vdW": [3.5, 5.3, 6.5], "RPBE": [3.6, 5.3, 6.5], "range": [1.3, 1.0, 0.9], "range_without_RPBE": [1.3, 1.0, 0.9]}}, "backward": {"rev-vdW-DF2_zero_point_change_to_the_top_eV": -0.02, "rev-vdW-DF2_prefactor_over_the_top_at_300_°C_per_s": "5.4e+12", "log10_rate_constant_per_s": {"rev-vdW-DF2": [3.3, 5.0, 6.2], "r²SCAN+rVV10": [2.6, 4.4, 5.6], "optB88-vdW": [3.1, 4.8, 6.0], "RPBE": [2.3, 4.1, 5.4], "range": [1.0, 0.9, 0.8], "range_without_RPBE": [0.7, 0.6, 0.6]}}}, "in_rev-vdW-DF2": {"apart": {"CH2C(O)O*": "C to 1 Pt; O to 1 Pt (×2)", "CH2CO*": "C to 1 Pt (×2)", "O*": "O to 3 Pt"}, "along_the_path": {"before": {"eV_against_the_top_on_the_structures_mesh": -0.63, "parting_C4–O6_Å": 1.38, "bonded": "C to 1 Pt; O to 2 Pt"}, "top": {"eV_against_the_top_on_the_structures_mesh": 0.0, "parting_C4–O6_Å": 1.82, "bonded": "C to 1 Pt (×2); O to 3 Pt"}, "after": {"eV_against_the_top_on_the_structures_mesh": -0.56, "parting_C4–O6_Å": 2.77, "bonded": "C to 1 Pt (×2); O to 3 Pt"}}, "at_the_top": {"bonds_to_the_slab_Å": {"C1–Pt(s)": [2.07], "C4–Pt(s)": [2.3], "O6–Pt(s)": [2.06, 2.19, 2.21]}, "own_bonds_Å": {"C1–H2": 1.1, "C1–H3": 1.1, "C1–C4": 1.49, "C4–O5": 1.18}, "bader_charge_e": -0.55, "bader_charges_e": {"C1": -0.03, "H2": 0.08, "H3": 0.08, "C4": 1.12, "O5": -1.05, "O6": -0.74}, "work_function_eV": {"clean": 5.95, "with_it": 5.79}, "d_band_centre_of_the_bonded_atoms_when_clean_eV": -2.18, "largest_move_of_a_slab_atom_Å": 0.16, "wavenumbers_cm-1": "332i 107 127 161 245 298 359 402 504 589 684 879 1033 1060 1346 1813 2955 3025", "structure_Å": "C1 0.00 0.00 2.10; H2 -0.66 -0.67 2.68; H3 -0.03 1.02 2.51; C4 1.38 -0.55 2.21; O5 1.98 -1.15 3.04; O6 2.44 0.57 1.25; Pt(s) -0.65 0.08 0.13; Pt(s) 1.86 -1.16 0.04; Pt(s) 1.51 1.91 -0.01; Pt(s) 4.28 0.66 0.03"}}, "run_times": ["a search for a fragment's poses with the learned potential PET-MAD (82 atoms): 692 s on 16 vCPUs (Intel Xeon).", "a search for a step's saddles with the learned potential PET-MAD (82 atoms): 1,102 s on 16 vCPUs (AMD EPYC).", "rev-vdW-DF2 search for a saddle and its ends in our DFT code, with the learned potential PET-MAD choosing the steps (82 atoms): 912 s on 16 vCPUs (Intel Xeon).", "rev-vdW-DF2 relaxation of a slab in our DFT code (76 atoms): 85 s on 16 vCPUs (Intel Xeon).", "rev-vdW-DF2 single point on a slab in our DFT code, with a search for lower electronic states, 3 runs (76 to 82 atoms): 46 to 598 s each on 16 vCPUs (AMD EPYC, Intel Xeon).", "r²SCAN+rVV10 single point on a slab in our DFT code, with a search for lower electronic states, 2 runs (76 to 82 atoms): 185 to 208 s each on 16 vCPUs (AMD EPYC).", "optB88-vdW single point on a slab in our DFT code, with a search for lower electronic states, 2 runs (76 to 82 atoms): 71 to 107 s each on 16 vCPUs (AMD EPYC, Intel Xeon).", "RPBE single point on a slab in our DFT code, with a search for lower electronic states, 2 runs (76 to 82 atoms): 78 to 83 s each on 16 vCPUs (AMD EPYC).", "searches for saddles and their ends with a learned potential, and not DFT (82 atoms): 27 s on one shared H100.", "rev-vdW-DF2 force constants of an adsorbate by finite differences in our DFT code (82 atoms): 1,372 s on 16 vCPUs (Intel Xeon)."]}